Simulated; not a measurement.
{"formula": "Ba3Te2", "space_group": "R-3m", "property": "optical response and colour of a metal", "method": {"name": "r²SCAN+rVV10", "program": "dft", "known_error": "In our tests on 21 metals, its reflectance near 633 nm missed the measured one by 4 percentage points in the median, but by 19 to 28 in copper, TiN and AuAl₂, and in an earlier test by 38 in VN."}, "notes": ["The spectrum is that of independent particles, without local fields or spin–orbit coupling. The free electrons' damping isn't calculated, but taken as 0.1 eV. The transitions between bands are smeared by 0.1 eV, and their lifetimes, which would smooth peaks and dips, are left out.", "A reflectance is a flat surface's at normal incidence, and the colour is that of its mirror reflection in daylight. They and ε are means over polarisations. The film is free-standing and has that mean ε, and the sunlight is AM1.5G. The sphere is far smaller than the wavelength, and a value for a range is a mean over photon energy. The dip is the lowest clear local minimum from 390 to 750 nm, and its place is only rough.", "The lowest plasmon is taken as the first energy at which ε₁ rises through zero with an ε₂ under 2, or under 5 if that zero is sharp. The strongest peak of energy loss can lie far higher. Over 8 eV ε₁ often grazes zero, so the plasmon can be many eV wide, and another zero could have counted. Its energy hasn't been tested against measurement.", "The remaining notes are on the crystal's structure and ground state.", "r²SCAN+rVV10 can give a metal moments that are too large, or that the real one lacks, and can choose the wrong order."], "caution": "The crystal's structure or ground state is in some doubt; see the notes after the results.", "structure": {"cell": {"a": 4.891, "c": 36.532}, "sites": [["Ba", "3a", 0, 0, 0], ["Ba", "6c", 0, 0, 0.2213], ["Te", "6c", 0, 0, 0.3897]], "relaxed_in": "r²SCAN+rVV10", "starting_structure": "a calculated one from the Alexandria database"}, "values": {"unscreened_plasma_energy_of_free_electrons_eV": 0.71, "least_unscreened_plasma_energy_over_polarisations_eV": 0.58, "polarisation_of_plasmon_and_onset": "across c", "lowest_plasmon_eV": 9.82, "interband_onset_eV": null, "reflectance_percent": {"450 nm": 22, "550 nm": 15, "633 nm": 13, "650 nm": 12}, "permittivity_at_633_nm": {"ε1": 4.3, "ε2": 1.0}, "dip_in_reflectance": {"wavelength_nm": 670, "reflectance_percent": 12}, "interband_ε2": {"0.5 eV": 11, "0.75 eV": 4.2, "1 eV": 3.6, "1.25 eV": 2.5, "1.5 eV": 2.7, "2 eV": 1.1, "3 eV": 3.5, "5 eV": 5.6}, "colour_CIELAB": {"L*": 46, "a*": 1, "b*": -12, "C*": 12}, "sunlight_absorbed_by_an_opaque_piece_percent": 82, "daylight_through_a_10_nm_film_percent": 85, "width_of_hyperbolic_range_eV": 0.0, "absorption_of_a_small_sphere_in_water_um2_per_um3": {"400 to 700 nm": 5.0, "700 to 1350 nm": 6.8}, "mean_interband_ε2_from_800_to_2500_nm": 4.0}, "ground_state": {"method": "r²SCAN+rVV10", "program": "dft", "energy_above_hull_meV_per_atom": 60, "magnetic_order": "ferrimagnetic", "kind_of_order_is_decided_in_this_method": false}, "notes_on_the_results": {"notes": ["The free electrons' plasma energy is 0.71 eV (0.8 across c and 0.6 along c). The plasmon is given for light polarised across c, where the crystal conducts best. That polarisation's ε₁ first rises through zero at 0.76 eV, but with an ε₂ of 3.9 that is too damped to count as a plasmon. With such a loss a zero counts only if its width is under a fifth of its energy, and this one's width is 0.37 eV. The lowest zero that is sharp, or has little loss, is the plasmon at 9.82 eV.", "Up to 8 eV, the mean ε₂ of the transitions between bands has a local peak of 5.7 at 4.8 eV. For light polarised across c, the ε₂ of the transitions between bands is already over 1 at 0.3 eV, the lowest energy that is looked at, so no onset is given. But it falls under 1 higher up. Counting only energies below 5 eV, it stays there longest from 1.71 eV, and that stretch ends at 2.57 eV. A clear window, in which it stays under 1 just above the plasmon, is looked for only where the plasmon lies under 5 eV.", "At 633 nm, depending on the polarisation, it reflects 14% across c and 12% along c, a contrast of 2 points.", "Between 0.5 and 5 eV, a small sphere of it in water absorbs with its most prominent peak at 0.70 eV, where its cross-section for each volume is 10 μm² per μm³ and ε is −1.5 + 4.7i for the polarisation that absorbs most. By 5 eV that cross-section has risen further, to 45. The sphere's plasmon needs ε₁ near −3.5 and a small ε₂.", "From 0.35 eV to 0.75 eV, ε₁ is negative for one polarisation and positive for another, and that is the widest of several such stretches. But to count as hyperbolic it has to be larger in size than ε₂ in both, and no such range is 0.05 eV wide. Within that stretch it comes nearest at 0.60 eV, where ε is −4.2 + 8.1i across c and 5.3 + 4.7i along c.", "These are the figures of the magnetic order that is given, and can change much with that order. The plasma energy and colour can be far off if the moments are false. Local fields would change ε most for light polarised perpendicular to its layers. Its magnetic order, with its orbitals, has less symmetry than the structure, and so adds to any difference between polarisations. Domains, or warmth, would average that part out.", "The remaining notes are on the crystal's structure and ground state.", "The magnetic order is undecided, since the states that were compared may fill their orbitals differently."]}, "run_times": {"this_property": ["r²SCAN+rVV10 single point with independent-particle optics (5 atoms, 432 k-points, 112 bands, k·p interpolation between the k-points, spin-polarised): 50 s on 16 vCPUs (AMD EPYC)."]}}